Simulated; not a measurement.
{"formula": "AlN", "space_group": "P6_3mc", "property": "Seebeck coefficient against doping and temperature", "of": {"carriers": "electrons"}, "method": {"name": "Boltzmann equation at a constant relaxation time, on HSE06's bands with spin–orbit coupling, as our own script fitted them to its levels and r²SCAN's", "program": "The DFT code and BoltzTraP2 26.3.1", "known_error": "In our only tests with gaps over 1 eV in r²SCAN, on three oxides and TiCoSb, whose gaps reach 2.2 eV, it fell short of all 14 measured coefficients, typically by a third. Our checks add no k-points between the lines that a note describes, so a value can occasionally be off by several times what they show, above all where many bands cross near an edge, as in a supercell."}, "notes": ["Each mass is that of one parabolic band with as many electrons and the same conductivity or Seebeck coefficient.", "The values without an axis are for grains of all orientations side by side.", "While one sign of carrier conducts, the coefficient depends on how the relaxation time changes with energy, and not on its length. The second set of values has scattering in proportion to the density of states, which in doped crystals missed measurements by more, nearly always falling short, and sometimes had the wrong sign.", "The highest power factor is sought among the dopings of 10¹⁷ to 10²¹ per cm³ that give the coefficient the carriers' own sign, and leave the Fermi level within 0.5 eV of the gap.", "Doping only moves the Fermi level in the static crystal's bands, which is crude at 10²¹ per cm³. Phonon drag and polarons are left out, and whether the crystal can be so doped or so heated isn't calculated.", "The remaining notes are on the crystal's structure and ground state.", "A crystal with this formula and space group has been made, but this one began from another, predicted structure, and needn't have the same arrangement of atoms.", "The gap in r²SCAN is typically 20 to 30% too narrow, by our tests."], "structure": {"cell": {"a": 3.097, "c": 10.034}, "sites": [["Al", "2a", 0, 0, 0], ["Al", "2b", "1/3", "2/3", 0.2489], ["N", "2a", 0, 0, 0.3105], ["N", "2b", "1/3", "2/3", 0.0605]], "relaxed_in": "r²SCAN", "starting_structure": "a calculated one from the Open Quantum Materials Database"}, "values": {"net_doping_per_cm3": [1e+18, 1e+19, 1e+20, 1e+21], "seebeck_coefficient_microvolt_per_K": {"300 K": [-480, -285, -114, -32], "600 K": [-572, -375, -188, -62], "900 K": [-628, -430, -239, -91]}, "seebeck_coefficient_with_scattering_by_density_of_states_microvolt_per_K": {"300 K": [-435, -241, -81, -14], "600 K": [-523, -326, -143, -29], "900 K": [-574, -376, -186, -45]}, "seebeck_coefficient_by_axis_microvolt_per_K": {"a": {"300 K": [-481, -286, -115, -33], "600 K": [-573, -376, -189, -65], "900 K": [-631, -433, -242, -96]}, "c": {"300 K": [-479, -284, -113, -28], "600 K": [-569, -372, -184, -56], "900 K": [-623, -425, -233, -81]}}, "conductivity_over_relaxation_time_1e18_per_ohm_m_s": {"300 K": [0.064, 0.64, 6.2, 56], "600 K": [0.062, 0.62, 6.1, 55], "900 K": [0.06, 0.6, 5.9, 54]}, "conductivity_over_relaxation_time_by_axis_1e18_per_ohm_m_s": {"a": {"300 K": [0.063, 0.63, 6.2, 58], "600 K": [0.062, 0.62, 6.1, 58], "900 K": [0.061, 0.61, 6.0, 57]}, "c": {"300 K": [0.065, 0.64, 6.2, 52], "600 K": [0.062, 0.61, 6.0, 51], "900 K": [0.059, 0.59, 5.7, 49]}}, "fermi_level_above_the_conduction_band_bottom_eV": {"300 K": [-0.08, -0.02, 0.08, 0.36], "600 K": [-0.21, -0.09, 0.05, 0.36], "900 K": [-0.37, -0.19, 0.01, 0.34]}, "conductivity_mass_in_electron_masses": {"300 K": [0.44, 0.44, 0.45, 0.5], "600 K": [0.46, 0.46, 0.46, 0.51], "900 K": [0.47, 0.47, 0.48, 0.52]}, "seebeck_mass_in_electron_masses": {"300 K": [0.9, 0.9, 0.91, 1.1], "600 K": [0.92, 0.92, 0.93, 1.1], "900 K": [0.95, 0.95, 0.96, 1.1]}, "highest_power_factor_over_relaxation_time_1e10_W_per_m_K2_s": {"300 K": 8.2, "600 K": 23, "900 K": 46}, "doping_at_that_power_factor_per_cm3": {"300 K": 7e+19, "600 K": 3e+20, "900 K": 7e+20}, "seebeck_coefficient_at_that_power_factor_microvolt_per_K": {"300 K": -133, "600 K": -123, "900 K": -110}, "gap_of_these_bands_eV": 5.3}, "ground_state": {"method": "r²SCAN", "program": "dft", "energy_above_hull_meV_per_atom": 13, "magnetic_order": "none"}, "notes_on_the_results": {"notes": ["The bands are r²SCAN's, corrected by a fit to HSE06's own levels at 62 k-points. Near the edges the fit misses a point that is left out of it by about 1 meV, on average.", "The bands have a gap of 5.30 eV, against a gap of 4.67 eV in r²SCAN with spin–orbit coupling.", "Within 0.3 eV of their bottom, the conduction bands have minima at M (3 valleys) and at Γ (one valley, 0.26 eV higher). Valleys with a barrier of under 15 meV between them count as one. Where two bands cross, the interpolation can make the crossing look like a valley.", "The sums count the calculated bands' states within 1.2 eV of the band edges, with BoltzTraP2's limit on the Fermi function's argument (fd._FD_XMAX) set to 60. For the second set, our script finds the mean squared velocity at each energy in bins of 0.005 meV, on up to eight randomly shifted k-meshes.", "BoltzTraP2 interpolated the bands from 348 k-points that symmetry leaves distinct, and misses further points near the edges by about 2 meV. The crystal's lattice planes lie up to 10.0 Å apart, so each k-point near a band edge was put on a line of 16 across the zone, at right angles to those planes. As a check, the sums were repeated with lines of half as many, and with a Fourier series that is smoother from one line to the next, each time with other random shifts. That changes the given tables of Seebeck coefficients and conductivities by 2% or less, with a coefficient's size taken as at least 86 μV/K and at most 500.", "The remaining notes are on the crystal's structure and ground state.", "The crystal lies 13 meV per atom above another structure of this formula, a measured one (COD 9008860) in space group P6_3mc too but with its atoms arranged differently."]}, "run_times": {"this_property": ["r²SCAN+SOC single point with band energies, 3 runs (8 atoms, 192 k-points): from 8 s (bands at 57 k-points) to 26 s (bands at 228 k-points) on 16 vCPUs, summing to 43 s.", "r²SCAN+SOC single point with band energies, 2 runs (8 atoms, 192 k-points): 13 s (bands at 18 k-points) and 16 s (bands at 14 k-points) on 4 vCPUs (Intel Xeon).", "Gaussian-process model of a hybrid's correction to the bands, 3 runs: 2 s each on 4 vCPUs (AMD EPYC), summing to 6 s.", "HSE06+SOC single point with band energies, 2 runs (8 atoms, 72 k-points, light settings): 33 s (bands at 20 k-points) and 39 s (bands at 28 k-points) on 16 vCPUs (AMD EPYC).", "BoltzTraP2, band interpolation and Boltzmann transport, 3 runs (8 atoms, 22 bands): from 39 s to 51 s (both of those: 348 irreducible k-points) on 4 vCPUs (AMD EPYC), summing to 2.2 min.", "BoltzTraP2, band interpolation and search for valleys (8 atoms, 22 bands, 126 irreducible k-points): 6 s on 4 vCPUs (AMD EPYC).", "Together these used 42 vCPU-minutes."]}}